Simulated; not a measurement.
{"formula": "ZrTiGa", "space_group": "P6_3/mmc", "property": "orbital make-up of the electronic states", "method": {"name": "r²SCAN, with Löwdin's projections of the states", "program": "our DFT code", "known_error": "In our tests on 61 crystals, our DFT code and VASP agreed within 0.05 eV on a centre and 1 point on a share nine times in ten, but another choice of orbitals often changes a share by 10 to 60% of itself, and typically moves a centre by 0.1 eV, or by 0.3 for an early metal's d and 0.7 for a metal's p."}, "notes": ["Our DFT code projects the states on free atoms' orbitals, made orthogonal by Löwdin's method, and our own script averages over energy, so counts and shares are approximate.", "A shell's centre is the mean energy of the middle 80% of its filled states, over all its element's atoms, and its marks are the means around their 10% and 90% points. Its count includes its share of the bonds, so a formally empty shell has one too.", "Energies are from the Fermi level, and states are counted down to −17 eV. A shell may have gaps between its marks, so its centre is a mean and needn't be a level. Weight in a distant band can pull a mark far out, and the centre too.", "Densities of states are of both spins, and are converged to about 5%, except beside narrow peaks and in dips. Those at the Fermi level are averaged over about 0.1 eV, so beside a steep edge they take in its tail.", "The rest of the states lies in shells that aren't named, such as most elements' outer s, or in no orbital, as between the atoms. Most metals' empty p shells aren't projected on, so their neighbours' counts and shares take in part of that weight."], "caution": "The crystal's structure or ground state is in some doubt; see the notes after the results.", "values": {"filled_shells": {"Zr 4d": {"electrons_per_atom": 3.2, "centre_eV": -1.54, "lower_mark_eV": -4.5, "upper_mark_eV": -0.3}, "Ti 3d": {"electrons_per_atom": 2.8, "centre_eV": -1.2, "lower_mark_eV": -3.7, "upper_mark_eV": -0.2}, "Ga 4s": {"electrons_per_atom": 1.2, "centre_eV": -6.67, "lower_mark_eV": -7.7, "upper_mark_eV": -4.4}, "Ga 4p": {"electrons_per_atom": 2.6, "centre_eV": -2.19, "lower_mark_eV": -4.1, "upper_mark_eV": -0.8}}, "states_at_the_fermi_level_per_eV_per_atom": 0.85, "mean_states_per_eV_per_atom_in_ranges_from_the_fermi_level": {"−1.5 to 0 eV": 1.02, "−0.3 to 0 eV": 0.96, "0 to 0.3 eV": 0.8, "0 to 1.5 eV": 0.88}, "shares_at_the_fermi_level_percent": {"Ti 3d": 50, "Zr 4d": 39, "Ga 4p": 6, "Ga 4s": 1, "the rest": 5}, "states_at_the_fermi_level_per_eV_per_atom_of_its_element": {"Zr 4d": 0.99, "Ti 3d": 1.27, "Ga 4s": 0.018, "Ga 4p": 0.16}}, "structure": {"cell": {"a": 4.632, "c": 5.795}, "sites": [["Zr", "2a", 0, 0, 0], ["Ti", "2c", "1/3", "2/3", 0.25], ["Ga", "2d", "1/3", "2/3", 0.75]], "relaxed_in": "r²SCAN", "starting_structure": "a calculated one from the Alexandria database"}, "ground_state": {"method": "r²SCAN", "program": "our DFT code", "energy_above_hull_meV_per_atom": 70, "magnetic_order": "antiferromagnetic", "kind_of_order_is_decided_in_this_method": false}, "notes_on_the_results": {"notes": ["Within 1.5 eV of the Fermi level the density of states, per eV and atom and averaged over about 0.1 eV, is highest (1.70) at +1.35 eV. Within 1.5 eV of the Fermi level it is lowest (0.18) at +0.55 eV.", "The remaining notes are on the crystal's structure and ground state.", "The crystal lies 70 meV per atom above another structure of this formula, one from Alexandria in space group P4/nmm.", "The magnetic order is undecided, since the lowest states are too close to rank with confidence. DFT often gives a metal weak moments that the real one lacks, so this one's may not be real."]}, "run_times": {"this_property": ["Our DFT code, r²SCAN single point with density of states, 3 runs (6 atoms, 3,072-point k-mesh for the density of states, spin-polarised): from 44 s to 57 s (both of those: 486 k-points) on 16 vCPUs (Intel Xeon), summing to 2.5 min."]}}